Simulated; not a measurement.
{"material": "amorphous SiO₂/largely crystalline HfO₂ with an oxide layer of 75% Mo and 25% Pa", "family": "dipole layers between amorphous silica and largely crystalline hafnia", "design": {"dopant": "Pa", "codopant": "Mo", "share": 75}, "added_cations_1e14_per_cm2": {"Mo": 5.44, "Pa": 1.81}, "method": "Learned potentials made this structure. NEP89 quenched the two films, and PET-MAD relaxed them, and then, with every mass set to 25 u, melted the middle of the stack at 5000 K, held it at 3200 K for 4.5 ps, cooled it to 1400 K in 9 ps and then to 100 K, and relaxed it. r²SCAN at 500 eV (PAW, Γ point, dipole correction) then relaxed it for up to 12 steps, towards 0.12 eV/Å. Atoms tagged 0 stayed where the potentials put them, and those tagged 2 moved as one body. The undoped stacks' and crystalline oxides' values were calculated beforehand in the DFT code, with the same PAW files. A threshold shift is the vacuum step of a blank, which is the same stack with a layer of HfO₂, less this stack's.", "check_against_measurements": "This method missed its check: for six elements, differences between mean shifts were 0.32 V off, where 0.25 was allowed and predicting no change gives 0.44. That supports a large change's direction, and not its size. The other quantities are unchecked. No measured shift was compared for Mo. No measured shift was compared for Pa.", "limits": "There is no silicon channel, gate metal or fixed charge, and the layer was put at the interface by hand. The potentials have no explicit long-range electrostatics. PET-MAD's energies favour large dipoles more than r²SCAN's do, so it probably exaggerates differences between layers. The slab's free faces can set its gap. The melt's height is fixed by an assumed volume for each oxide, which the added thickness mostly repeats.", "note": "This is one small glass. Its step scatters from glass to glass by 0.6 to 1.2 V, depending on the layer, so only the mean of many is a prediction. A state's shares are as the DFT code divides it among the atoms, and another division would give other shares.", "zero_of_the_shifts": "The blank only adds HfO₂ to HfO₂, which should shift nothing, yet its vacuum step lies 0.26 ± 0.05 V from that of the stack with no layer, for an unknown cause. So the zero of these shifts is unsure by about that much, and those from the blank were mostly more negative than the measured ones. This layer's mean shift is negative from the blank and positive from the stack with no layer, so the calculation doesn't show which way it moves a threshold.", "threshold_shift_of_all_cells_V": {"mean": -0.238, "standard_error": 0.08, "cells": 124, "mean_from_the_stack_with_no_layer": 0.026}, "r2SCAN": {"vacuum_step_hafnia_less_silica_eV": -1.731, "slab_gap_eV": 2.542, "highest_filled_state_shares": {"O": 0.95, "Si": 0.0, "Hf": 0.04, "Pa": 0.0, "Mo": 0.01}, "lowest_empty_state_shares": {"O": 0.36, "Si": 0.0, "Hf": 0.06, "Pa": 0.03, "Mo": 0.55}, "threshold_shift_V": 0.755, "largest_force_left_eV_per_angstrom": 0.087, "dopants": {"Mo": {"effective_coordination_number": 4.26, "oxygen_bond_angstrom": 1.804, "share_of_its_oxygens_on_Si": 0.08, "share_of_its_oxygens_on_Hf": 0.5}, "Pa": {"effective_coordination_number": 5.43, "oxygen_bond_angstrom": 2.186, "share_of_its_oxygens_on_Si": 0.0, "share_of_its_oxygens_on_Hf": 0.64}}, "Si_O_Si_bridges": 47, "oxygens_on_one_Si": 2, "O_O_bonds": 0}, "structure_from_the_learned_potentials": {"cell_angstrom": [10.5, 10.5, 31.0], "elements": "O O O O O O Si O Si Si Si O O O O O Si Si Si O O O O O O Si Si Si O O O Si O O O O Si O O O O Si O O O O Si Si O O Si Si O O Si O O O O O Si Si Si Si O O O Si O O O Si O O Hf O O Hf O Hf O O O Hf O Hf O O O O Hf O Hf Hf Hf Hf O O O O O O Hf O O O Hf O Hf O O O O Hf O O Hf Hf O O O Hf O O Hf O Hf O O O Hf Hf O O O Hf Hf O O O O Hf O O O Pa O O O O Mo O Pa Mo O O O Mo O O O Mo O O Mo O O O O O O Mo O O O", "tags": "1011100110110100010100100110001000010111100100001000111100111110010101012111221222212211122121112112112221111211222212122112211221112212211122211111111111111111111111111111111", "positions_angstrom": [[7.759, 2.63, 9.942], [5.072, 6.774, 6.647], [5.883, 5.701, 9.806], [8.001, 4.377, 11.869], [1.121, 8.146, 12.132], [7.881, 7.636, 6.309], [1.552, 8.604, 6.652], [5.857, 8.092, 11.095], [4.34, 5.234, 9.875], [4.148, 9.952, 6.484], [8.286, 0.11, 11.819], [3.69, 6.212, 10.995], [2.979, 3.093, 6.554], [3.637, 1.94, 12.536], [3.766, 5.393, 8.376], [9.77, 1.144, 8.741], [4.413, 2.364, 6.785], [5.798, 8.894, 12.528], [8.202, 1.289, 9.145], [4.148, 3.726, 10.467], [1.189, 4.68, 8.136], [5.832, 3.13, 6.477], [1.884, 0.079, 12.298], [2.469, 7.542, 7.516], [9.342, 5.638, 5.588], [0.814, 6.624, 11.731], [3.44, 0.418, 12.013], [9.357, 4.074, 6.035], [6.7, 7.83, 8.501], [0.802, 9.751, 7.515], [1.044, 6.558, 10.106], [0.252, 5.694, 8.996], [4.373, 0.968, 5.937], [9.897, 6.681, 7.996], [2.63, 5.498, 6.053], [8.043, 6.79, 10.528], [3.447, 0.871, 8.938], [8.362, 1.679, 12.271], [0.707, 9.82, 10.07], [6.024, 2.728, 12.009], [9.834, 6.187, 12.173], [7.42, 2.819, 6.757], [1.883, 1.278, 8.755], [1.742, 5.55, 12.51], [0.444, 3.66, 5.947], [4.423, 2.023, 8.374], [1.805, 4.212, 6.679], [0.62, 0.262, 8.755], [7.113, 9.844, 12.588], [3.784, 10.035, 8.077], [9.432, 7.019, 6.456], [6.34, 7.835, 6.923], [4.447, 9.8, 12.579], [9.694, 4.834, 9.892], [6.584, 7.161, 9.981], [7.825, 4.391, 17.022], [8.34, 2.939, 5.349], [7.462, 1.465, 7.69], [3.789, 8.44, 15.987], [3.782, 0.499, 10.441], [4.492, 3.184, 11.98], [8.844, 5.512, 11.102], [3.336, 5.767, 12.52], [3.541, 6.37, 7.102], [8.438, 3.956, 7.433], [7.923, 0.068, 10.194], [2.795, 9.296, 5.779], [7.548, 2.872, 11.532], [5.598, 9.187, 6.359], [6.391, 1.213, 19.136], [0.24, 7.899, 5.912], [0.721, 9.639, 11.678], [7.839, 3.119, 23.633], [7.977, 7.832, 17.763], [2.577, 6.588, 21.476], [2.596, 10.251, 17.237], [7.839, 10.12, 23.633], [4.001, 1.365, 24.13], [3.622, 6.933, 13.571], [1.335, 6.614, 25.225], [7.883, 1.367, 25.59], [10.367, 6.616, 23.831], [10.366, 3.116, 23.833], [7.913, 3.28, 21.45], [2.63, 4.865, 25.601], [1.336, 3.114, 25.226], [8.998, 8.348, 22.013], [0.266, 8.66, 18.063], [3.647, 1.35, 22.028], [7.882, 4.867, 25.588], [6.59, 3.114, 25.22], [5.237, 4.59, 17.964], [9.253, 4.866, 24.118], [2.534, 3.19, 21.427], [5.321, 4.639, 20.355], [7.92, 10.056, 21.605], [0.189, 1.365, 25.646], [9.179, 6.669, 20.056], [3.767, 8.33, 21.9], [5.443, 1.364, 25.651], [6.009, 0.205, 21.59], [3.652, 5.842, 19.705], [1.336, 10.114, 25.226], [0.189, 4.866, 25.647], [2.589, 6.618, 23.644], [3.888, 4.858, 21.975], [10.458, 4.984, 20.213], [1.639, 3.804, 19.392], [6.491, 2.97, 17.764], [10.365, 10.114, 23.834], [4.033, 2.922, 19.946], [6.642, 5.064, 21.813], [5.114, 10.115, 23.838], [6.59, 6.614, 25.219], [2.63, 1.368, 25.602], [5.442, 8.364, 25.651], [7.032, 6.084, 17.745], [9.253, 1.365, 24.118], [1.194, 1.684, 21.226], [2.588, 3.119, 23.643], [7.84, 6.619, 23.633], [7.643, 6.743, 21.306], [0.171, 1.833, 17.417], [2.63, 8.367, 25.6], [4.002, 8.364, 24.128], [1.268, 8.336, 21.777], [0.009, 8.305, 20.228], [5.443, 4.865, 25.651], [7.882, 8.366, 25.587], [9.124, 4.898, 21.895], [2.605, 9.979, 21.498], [7.442, 9.486, 18.519], [0.188, 8.364, 25.648], [5.114, 3.115, 23.838], [1.009, 8.529, 15.412], [6.59, 10.114, 25.22], [9.253, 8.365, 24.118], [9.524, 3.085, 20.018], [5.733, 9.799, 17.415], [6.408, 6.308, 19.657], [5.114, 6.614, 23.836], [4.001, 4.864, 24.13], [2.588, 10.121, 23.644], [7.092, 3.706, 19.536], [9.776, 5.951, 15.488], [2.867, 4.928, 17.918], [5.928, 2.712, 21.435], [4.616, 1.94, 17.274], [9.474, 0.244, 15.099], [1.426, 4.336, 16.402], [1.645, 8.581, 16.956], [9.591, 3.082, 15.463], [0.064, 1.304, 19.466], [9.135, 1.405, 16.253], [7.355, 1.842, 16.264], [9.155, 9.971, 19.977], [5.842, 7.984, 13.874], [4.343, 0.252, 16.738], [2.235, 6.959, 17.471], [3.888, 0.056, 19.912], [9.724, 9.975, 12.169], [4.613, 7.142, 15.166], [6.094, 6.775, 16.166], [4.18, 4.45, 12.949], [10.093, 4.603, 16.426], [1.273, 10.011, 19.912], [10.06, 5.113, 18.146], [3.813, 5.694, 15.877], [8.744, 0.403, 17.826], [7.0, 8.684, 20.369], [8.755, 1.398, 21.905], [5.128, 1.266, 20.481], [1.214, 6.652, 19.912], [1.345, 4.85, 21.728], [4.492, 0.392, 15.083]]}, "structure_after_r2SCAN": {"cell_angstrom": [10.5, 10.5, 31.0], "elements": "O O O O O O Si O Si Si Si O O O O O Si Si Si O O O O O O Si Si Si O O O Si O O O O Si O O O O Si O O O O Si Si O O Si Si O O Si O O O O O Si Si Si Si O O O Si O O O Si O O Hf O O Hf O Hf O O O Hf O Hf O O O O Hf O Hf Hf Hf Hf O O O O O O Hf O O O Hf O Hf O O O O Hf O O Hf Hf O O O Hf O O Hf O Hf O O O Hf Hf O O O Hf Hf O O O O Hf O O O Pa O O O O Mo O Pa Mo O O O Mo O O O Mo O O Mo O O O O O O Mo O O O", "tags": "1011100110110100010100100110001000010111100100001000111100111110010101012111221222212211122121112112112221111211222212122112211221112212211122211111111111111111111111111111111", "positions_angstrom": [[7.736, 2.638, 9.921], [5.072, 6.774, 6.647], [5.879, 5.756, 9.841], [7.968, 4.434, 11.845], [1.118, 8.175, 12.118], [7.881, 7.636, 6.309], [1.552, 8.604, 6.652], [5.871, 8.239, 11.009], [4.333, 5.289, 9.893], [4.148, 9.952, 6.484], [8.351, 0.202, 11.818], [3.717, 6.275, 11.035], [2.979, 3.093, 6.554], [3.626, 2.003, 12.523], [3.766, 5.393, 8.376], [9.77, 1.144, 8.741], [4.413, 2.364, 6.785], [5.859, 9.035, 12.426], [8.202, 1.289, 9.145], [4.15, 3.781, 10.483], [1.189, 4.68, 8.136], [5.832, 3.13, 6.477], [1.913, 0.105, 12.301], [2.469, 7.542, 7.516], [9.342, 5.638, 5.588], [0.852, 6.64, 11.744], [3.456, 0.475, 12.014], [9.357, 4.074, 6.035], [6.7, 7.83, 8.501], [0.802, 9.751, 7.515], [1.073, 6.516, 10.122], [0.252, 5.694, 8.996], [4.373, 0.968, 5.937], [9.897, 6.681, 7.996], [2.63, 5.498, 6.053], [8.043, 6.855, 10.578], [3.447, 0.871, 8.938], [8.424, 1.774, 12.237], [0.707, 9.836, 10.078], [6.028, 2.748, 12.007], [9.877, 6.173, 12.174], [7.42, 2.819, 6.757], [1.883, 1.278, 8.755], [1.816, 5.659, 12.598], [0.444, 3.66, 5.947], [4.423, 2.023, 8.374], [1.805, 4.212, 6.679], [0.62, 0.262, 8.755], [7.136, 9.999, 12.576], [3.784, 10.035, 8.077], [9.432, 7.019, 6.456], [6.34, 7.835, 6.923], [4.488, 9.885, 12.622], [9.665, 4.865, 9.883], [6.595, 7.208, 9.986], [8.28, 5.184, 17.034], [8.34, 2.939, 5.349], [7.462, 1.465, 7.69], [4.072, 8.937, 15.69], [3.802, 0.513, 10.444], [4.504, 3.244, 11.993], [8.848, 5.556, 11.104], [3.414, 5.863, 12.588], [3.541, 6.37, 7.102], [8.438, 3.956, 7.433], [7.964, 0.083, 10.209], [2.795, 9.296, 5.779], [7.543, 2.923, 11.505], [5.598, 9.187, 6.359], [6.818, 2.034, 19.127], [0.24, 7.899, 5.912], [0.744, 9.675, 11.684], [8.309, 4.026, 23.634], [8.379, 8.666, 17.71], [3.062, 7.492, 21.465], [3.095, 10.903, 17.104], [8.308, 11.027, 23.634], [4.47, 2.272, 24.131], [3.775, 7.008, 13.646], [1.805, 7.521, 25.226], [8.352, 2.274, 25.591], [10.837, 7.523, 23.832], [10.836, 4.023, 23.834], [8.38, 4.168, 21.472], [3.1, 5.772, 25.602], [1.805, 4.021, 25.226], [9.468, 9.234, 22.015], [0.746, 9.434, 18.033], [4.162, 2.256, 22.036], [8.352, 5.773, 25.589], [7.059, 4.02, 25.221], [5.7, 5.369, 18.031], [9.722, 5.772, 24.118], [2.998, 4.084, 21.424], [5.795, 5.499, 20.362], [8.388, 10.92, 21.605], [0.659, 2.272, 25.647], [9.651, 7.56, 20.037], [4.208, 9.251, 21.899], [5.913, 2.271, 25.652], [6.442, 0.982, 21.566], [4.094, 6.668, 19.703], [1.805, 11.02, 25.227], [0.658, 5.773, 25.648], [3.059, 7.525, 23.645], [4.368, 5.738, 21.979], [10.926, 5.875, 20.238], [2.064, 4.588, 19.475], [6.935, 3.773, 17.783], [10.835, 11.021, 23.835], [4.487, 3.815, 19.929], [7.118, 5.929, 21.821], [5.583, 11.021, 23.839], [7.059, 7.52, 25.22], [3.1, 2.275, 25.603], [5.912, 9.27, 25.652], [7.484, 6.903, 17.731], [9.722, 2.272, 24.119], [1.733, 2.461, 21.28], [3.057, 4.026, 23.643], [8.31, 7.525, 23.634], [8.139, 7.606, 21.309], [0.476, 2.791, 17.521], [3.1, 9.274, 25.6], [4.472, 9.271, 24.129], [1.726, 9.264, 21.744], [0.482, 9.182, 20.185], [5.912, 5.771, 25.652], [8.351, 9.273, 25.588], [9.582, 5.828, 21.892], [3.012, 10.921, 21.479], [7.877, 10.311, 18.502], [0.658, 9.27, 25.648], [5.583, 4.021, 23.839], [1.345, 9.197, 15.381], [7.059, 11.02, 25.221], [9.723, 9.271, 24.118], [10.017, 3.96, 20.122], [6.123, 10.53, 17.432], [6.897, 7.139, 19.643], [5.584, 7.52, 23.837], [4.47, 5.771, 24.13], [3.057, 11.028, 23.644], [7.577, 4.521, 19.548], [10.277, 6.726, 15.562], [3.357, 5.634, 17.955], [6.41, 3.545, 21.43], [5.06, 2.726, 17.202], [9.94, 1.093, 15.081], [1.823, 5.038, 16.533], [2.078, 9.26, 16.879], [10.013, 3.882, 15.432], [0.487, 2.181, 19.54], [9.547, 2.229, 16.246], [7.769, 2.642, 16.253], [9.616, 10.865, 19.974], [6.052, 8.026, 13.689], [4.813, 1.026, 16.694], [2.657, 7.646, 17.441], [4.293, 0.964, 19.906], [9.762, 10.044, 12.206], [4.896, 7.539, 15.103], [6.349, 7.476, 16.232], [4.229, 4.511, 12.971], [10.509, 5.354, 16.494], [1.697, 10.916, 19.842], [10.472, 5.929, 18.201], [4.214, 6.092, 16.004], [9.189, 1.167, 17.783], [7.49, 9.525, 20.364], [9.216, 2.265, 21.898], [5.582, 2.108, 20.523], [1.68, 7.533, 19.935], [1.823, 5.748, 21.752], [5.042, 1.044, 15.04]]}, "run_times": ["melt and quench of 2 cells with the learned potential PET-MAD, 64 runs (175 atoms): 2,319 to 5,600 s each on 4 vCPUs (AMD EPYC, Intel Xeon).", "r²SCAN relaxation, 127 runs (175 atoms): 278 to 2,631 s each on 16 vCPUs (AMD EPYC, Intel Xeon).", "HSE06 single point, 4 runs (175 atoms): 526 to 1,227 s each on 16 vCPUs (AMD EPYC, Intel Xeon)."]}